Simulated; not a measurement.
{"formula": "SrAg2TiS4", "space_group": "I222", "property": "large polarons", "method": {"name": "r²SCAN, by Fröhlich's model and Feynman's solution of it, from the band masses, the Born charges and the vibrations at Γ", "program": "dft", "known_error": "In our tests on six simple semiconductors and halides, the electrons' coupling lay within 20% of the value that follows from measurements in five (listed by Devreese, arXiv:cond-mat/0004497) and was half of it in CuCl (whose measured phonon we took from memory), and holes, edges of d or f bands and compounds of Pb, Bi or Po weren't tested."}, "notes": ["Masses are in electron masses, at the polar phonons' energy from each band edge, and α is the Fröhlich coupling. The model leaves out short-range forces, which can trap a carrier whatever its α.", "Here k is in the reciprocal vectors of the cell that is given.", "The remaining notes are on the crystal's structure and ground state.", "r²SCAN puts Cu's and Ag's filled d levels too high, so such a compound's gap is typically 0.6 to 1.1 eV too narrow, and can close."], "caution": "Some of these results are doubtful; see the notes after them.", "structure": {"cell": {"a": 6.631, "b": 7.078, "c": 7.799}, "sites": [["Ag", "4i", 0, 0, 0.3118], ["Sr", "2b", 0.5, 0, 0], ["Ti", "2d", 0, 0.5, 0], ["S", "8k", 0.1899, 0.3065, 0.1687]], "relaxed_in": "r²SCAN", "starting_structure": "a calculated one from the Alexandria database"}, "values": {"electron_frohlich_coupling": 1.7, "electron_polaron_binding_meV": 39, "electron_polaron_mass_m_e": 1.3, "hole_frohlich_coupling": 0.918, "hole_polaron_binding_meV": 21, "hole_polaron_mass_m_e": 0.36, "mean_longitudinal_polar_phonon_meV": 23}, "ground_state": {"method": "r²SCAN", "program": "dft", "energy_above_hull_meV_per_atom": 17, "magnetic_order": "none"}, "notes_on_the_results": {"notes": ["ε∞ is 8.17 and ε₀ is 16.9, and 1/ε∞ − 1/ε₀, as a mean over directions, is 0.0633. The longitudinal polar modes that screen most lie between 10 and 54 meV. One mean stands for them only roughly.", "Electrons, at the zone-boundary point k = (0, 0, 1): the conductivity mass is 0.78, and α uses ⟨√m⟩² = 1.1. Summed over the polar modes, α is 1.70, and with a mean phonon of 23 meV the length √(ħ/2mω) is 12.6 Å. The polaron is bound by 39.4 meV, and its mass is 1.3. With the band's anisotropy, the coupling adds to the polaron's mass, to first order, as α = 2.64 would in a round band. By direction and band, the masses run from about 0.22 to 5.3 or more, so one mass stands for them only roughly. The band is no ellipsoid, and by a rough estimate its warping could change the polaron's mass by a tenth to a fifth.", "Holes, at the zone-boundary point k = (0, 0, 1): the conductivity mass is 0.30, and α uses ⟨√m⟩² = 0.31. Summed over the polar modes, α is 0.92, and with a mean phonon of 23 meV the length √(ħ/2mω) is 23.0 Å. The polaron is bound by 21.4 meV, and its mass is 0.36.", "Each band within 0.12 eV of an edge is calculated out to 0.4 Å⁻¹ from it, and interpolated smoothly between the calculated directions. The conductivity mass is from the carriers' mean squared speed in those bands, by Boltzmann's weights. Their kT is set to two fifths of the phonons' energy, so that a parabolic band's current would be carried at that energy.", "For the coupling and the range of masses, a band is taken as a parabola in each direction, which understates α and the polaron's mass where it flattens further out. Where it doesn't reach the phonons' energy, the parabola is fitted where it comes nearest to that, and is rough. In the coupling, a split-off band counts by its Boltzmann factor at 300 K, or is left out if it's over 0.04 eV away and flat in some direction. A polaron's mass is the conductivity mass times the factor that Feynman's whole solution gives for the ellipsoid that best fits its band.", "With so narrow a calculated gap, ε∞ and a light band's mass can be far off, and the polarons' values with them."]}, "run_times": {"this_property": ["r²SCAN DFPT Γ-point phonons, permittivity and Born charges with their ground state (8 atoms, 6×6×6 k-mesh, further k-points of its own for the field's response): 77 s on 16 vCPUs (AMD EPYC).", "r²SCAN single point with band energies (8 atoms, 5×5×5 k-mesh, bands at 56 k-points): 21 s on 4 vCPUs (Intel Xeon).", "r²SCAN single point with band energies (8 atoms, 5×5×5 k-mesh, bands at 169 k-points): 27 s on 4 vCPUs (Intel Xeon).", "Together these used 24 vCPU-minutes."]}}